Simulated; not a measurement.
{"formula": "KSb2O4H2Te2", "space_group": "R-3", "property": "Mössbauer parameters", "of": {"nucleus": "121Sb"}, "method": {"name": "r²SCAN", "program": "dft", "known_error": "In our tests its isomer shifts missed 16 measured ones by 0.5 mm/s on average, and its quadrupole couplings missed 83 measured ones of various elements, three of them Sb's, by 10% in the median."}, "notes": ["The parameters are for atoms at rest. Velocities are for the γ ray of 37.13 keV. The coupling is eQVzz, for the ground level's tabulated quadrupole moment Q of −543 mb (Stone, IAEA, INDC(NDS)-0833, 2021). A site's number counts its element's sites in the structure's order.", "The isomer shift is against InSb, from the density at the nucleus by a straight line that is fitted to the measured shifts of 16 sites. In our tests that line put InSb itself at +0.47 mm/s, and not at zero. How well it ranks similar crystals hasn't been tested.", "Spin–orbit coupling is left out, which can move the gradients at and beside Sb and Te. In our tests it moved some heavy elements' by next to nothing, and Bi's in Bi₂Se₃ by over half.", "The remaining notes are on the crystal's structure and ground state.", "With spin–orbit coupling a gap in r²SCAN is usually too narrow, so it needn't be nearer the real one than the gap without."], "caution": "The crystal's structure or ground state is in some doubt; see the notes after the results.", "values": {"sites": {"Sb1": {"isomer_shift_mm_per_s": -4.06, "quadrupole_coupling_mm_per_s": 12.31, "Vzz_1e21_V_per_m2": -28.1, "asymmetry": 0.1, "Vzz_axis": "at right angles to c"}, "Sb2": {"isomer_shift_mm_per_s": -3.42, "quadrupole_coupling_mm_per_s": 12.86, "Vzz_1e21_V_per_m2": -29.3, "asymmetry": 0.11, "Vzz_axis": "at right angles to c"}}, "mean_isomer_shift_mm_per_s": -3.74}, "structure": {"cell": {"a": 27.631, "c": 5.741}, "sites": [["K", "18f", 0.0369, 0.1424, 0.2225], ["Sb", "18f", 0.0172, 0.8025, 0.2598], ["Sb", "18f", 0.0952, 0.5604, 0.4248], ["O", "18f", 0.0288, 0.0818, 0.6661], ["O", "18f", 0.0493, 0.1846, 0.7575], ["O", "18f", 0.052, 0.8603, 0.0099], ["O", "18f", 0.0517, 0.86, 0.5104], ["H", "18f", 0.0046, 0.9364, 0.432], ["H", "18f", 0.0356, 0.12, 0.6976], ["Te", "18f", 0.0129, 0.6294, 0.3859], ["Te", "18f", 0.0202, 0.4627, 0.013]], "relaxed_in": "r²SCAN", "starting_structure": "a calculated one from the Materials Project"}, "ground_state": {"method": "r²SCAN", "program": "dft", "energy_above_hull_meV_per_atom": 0, "magnetic_order": "none"}, "notes_on_the_results": {"notes": ["By Löwdin's projections, Sb1's valence shell holds 1.73 s and 1.95 p electrons, of which the p orbital along the axis of Vzz holds 0.81 electrons, and the two across it 0.57 each on average; Sb2's valence shell holds 1.70 s and 1.98 p electrons, of which the p orbital along the axis of Vzz holds 0.83 electrons, and the two across it 0.58 each on average. These counts move charge from anions to cations, so they compare only between sites with like neighbours, and to about 0.03 electron. In our tests such counts followed large changes of a gradient, but not always those of about 10%. In a few test crystals an s electron was worth about −19 mm/s of shift, and a p electron +1.", "The remaining notes are on the crystal's structure and ground state.", "The ground state's band edges weren't searched for again with spin–orbit coupling, so its gap with that may be too wide.", "At its size, the gap in r²SCAN is typically 20 to 40% too narrow, by our tests, and can be under half the real one."]}, "run_times": {"this_property": ["r²SCAN single point with electric field gradients (66 atoms, 40 k-points): 72 s on 16 vCPUs (Intel Xeon).", "r²SCAN single point (66 atoms, 40 k-points): 86 s on 16 vCPUs (Intel Xeon).", "Together these used 42 vCPU-minutes."]}}